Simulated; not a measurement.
{"formula": "Hf2MoRu", "space_group": "P4/mmm", "property": "orbital make-up of the electronic states", "method": {"name": "r²SCAN, with Löwdin's projections of the states", "program": "our DFT code", "known_error": "In our tests on 61 crystals, our DFT code and VASP agreed within 0.05 eV on a centre and 1 point on a share nine times in ten, but another choice of orbitals often changes a share by 10 to 60% of itself, and typically moves a centre by 0.1 eV, or by 0.3 for an early metal's d and 0.7 for a metal's p."}, "notes": ["Our DFT code projects the states on free atoms' orbitals, made orthogonal by Löwdin's method, and our own script averages over energy, so counts and shares are approximate.", "A shell's centre is the mean energy of the middle 80% of its filled states, over all its element's atoms, and its marks are the means around their 10% and 90% points. Its count includes its share of the bonds, so a formally empty shell has one too.", "Energies are from the Fermi level, and states are counted down to −12 eV, or −17 for Hf 5d and Mo 4d. A shell may have gaps between its marks, so its centre is a mean and needn't be a level. Weight in a distant band can pull a mark far out, and the centre too.", "Densities of states are of both spins, and are converged to about 5%, except beside narrow peaks and in dips. Those at the Fermi level are averaged over about 0.1 eV, so beside a steep edge they take in its tail.", "The rest of the states lies in shells that aren't named, such as most elements' outer s, or in no orbital, as between the atoms. Most metals' empty p shells aren't projected on, so their neighbours' counts and shares take in part of that weight.", "These states are calculated without spin–orbit coupling, which would split Hf 5d."], "structure": {"cell": {"a": 4.633, "c": 3.245}, "sites": [["Hf", "2e", 0, 0.5, 0.5], ["Mo", "1a", 0, 0, 0], ["Ru", "1c", 0.5, 0.5, 0]], "relaxed_in": "r²SCAN", "starting_structure": "a calculated one from the Alexandria database"}, "values": {"filled_shells": {"Hf 5d": {"electrons_per_atom": 2.9, "centre_eV": -1.99, "lower_mark_eV": -3.8, "upper_mark_eV": -0.3}, "Mo 4d": {"electrons_per_atom": 5.4, "centre_eV": -1.48, "lower_mark_eV": -3.5, "upper_mark_eV": -0.2}, "Ru 4d": {"electrons_per_atom": 7.3, "centre_eV": -2.21, "lower_mark_eV": -3.6, "upper_mark_eV": -0.9}}, "states_at_the_fermi_level_per_eV_per_atom": 0.91, "mean_states_per_eV_per_atom_in_ranges_from_the_fermi_level": {"−1.5 to 0 eV": 1.3, "−0.3 to 0 eV": 1.38, "0 to 0.3 eV": 0.7, "0 to 1.5 eV": 0.41}, "shares_at_the_fermi_level_percent": {"Mo 4d": 42, "Hf 5d": 30, "Ru 4d": 14, "the rest": 14}, "states_at_the_fermi_level_per_eV_per_atom_of_its_element": {"Hf 5d": 0.54, "Mo 4d": 1.52, "Ru 4d": 0.52}}, "ground_state": {"method": "r²SCAN", "program": "our DFT code", "energy_above_hull_meV_per_atom": 102, "magnetic_order": "none"}, "notes_on_the_results": {"notes": ["Within 1.5 eV of the Fermi level the density of states, per eV and atom and averaged over about 0.1 eV, is highest (1.54) at −0.25 eV. Within 1.5 eV of the Fermi level it is lowest (0.20) at +0.90 eV."]}, "run_times": {"this_property": ["Our DFT code, r²SCAN single point with density of states (4 atoms, 704 k-points, 3,920-point k-mesh for the density of states): 44 s on 4 vCPUs (Intel Xeon)."]}}